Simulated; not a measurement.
{"formula": "K3SbS4", "space_group": "Cmc2_1", "property": "the electronic and static permittivities, Born charges and optical vibrations at Γ", "method": {"name": "the dielectric response, starting from the crystal as relaxed in HSEsol", "program": "our DFT code", "run_in": "HSEsol", "by_quantity": ["birefringence: HSEsol, of the electrons alone, at long wavelengths; in size", "refractive index: HSEsol, of the electrons alone, at long wavelengths"], "in_general": "Perturbation theory gives the electronic permittivity and, except in most magnets, the Born charges. Where it can't take the ground state's functional, another stands in. Harmonic vibrations give the ions' part. Against measurements, r²SCAN's electronic permittivity was typically 5% off (HSE06's 2%), at worst 31% high or 66% low, and the top frequency 3%. Across 120 crystals, r²SCAN's static permittivity was typically 4% off below 20, and 21% above. Our DFT code gives the electrons' response and force constants. A repeat uses VASP. Our own scripts take slopes where runs give only forces or Berry phases, impose symmetry and sum rules, find the modes, and apply Gonze and Lee's formulas.", "caveats": ["Our DFT code calculated the response to a field and the vibrations at Γ by perturbation theory in HSEsol, for the relaxed crystal. The force constants come from a coarser k-mesh than usual, and are corrected by the change that r²SCAN shows between the two. The field's k-mesh was a little too coarse. So the response is corrected by two thirds of the change that r²SCAN shows from that mesh to a converged one, since HSE06's electronic permittivity changed by about that share in our tests.", "Those differ slightly, which adds to the error of any difference between the runs, and can by itself fail a check."]}, "caution": "Some of these results are doubtful; see the notes after them.", "structure": {"cell": {"a": 10.621, "b": 11.283, "c": 7.65}, "sites": [["K", "4a", 0, 0.198, 0], ["K", "8b", 0.2209, 0.4656, 0.0077], ["Sb", "4a", 0, 0.2572, 0.5013], ["S", "4a", 0, 0.0734, 0.3612], ["S", "4a", 0, 0.4087, 0.2936], ["S", "8b", 0.1788, 0.2733, 0.6758]], "relaxed_in": "HSEsol", "starting_structure": "a measured one from the Crystallography Open Database"}, "values": {"electronic_permittivity": 3.58, "static_permittivity": 7.4, "refractive_index": 1.892, "birefringence": 0.017, "lowest_optical_vibration_at_Γ_in_cm⁻¹": 13, "highest_vibration_at_Γ_without_the_longitudinal_shift_in_cm⁻¹": 394, "highest_vibration_at_Γ_with_the_longitudinal_shift_in_cm⁻¹": 404}, "notes_on_the_results": {"notes": ["Our DFT code calculated the response to a field and the vibrations at Γ by perturbation theory in HSEsol, for the relaxed crystal. The force constants come from a coarser k-mesh than usual, and are corrected by the change that r²SCAN shows between the two. The field's k-mesh was a little too coarse. So the response is corrected by two thirds of the change that r²SCAN shows from that mesh to a converged one, since HSE06's electronic permittivity changed by about that share in our tests. Uncorrected, its mean is 3.56.", "Electronic permittivity ε∞, with the ions held: 3.61 along a, 3.55 along b and 3.58 along c, with a mean of 3.58. Well below the gap and above the vibrations, the mean gives a refractive index of 1.892, and the birefringence is 0.017.", "Born charges in e, as means over directions: K1 +1.19 (principal values +1.08, +1.12 and +1.39), K2 +1.18 (principal values +1.05, +1.09 and +1.41), Sb +2.83, S1 −1.64 (principal values −2.23, −1.40 and −1.30), S2 −1.62 (principal values −2.21, −1.33 and −1.32), S3 −1.57 (principal values −2.09, −1.34 and −1.27). For a shift and a field along c they are +1.39, +1.09, +2.84, −1.41, −1.86 and −1.57.", "Static permittivity, with the ions free and the cell held: 8.42 along a, 6.79 along b and 7.09 along c, with a mean of 7.43. Of the 3.85 that the ions add to the mean, 0.90 comes from the vibration at 58 cm⁻¹ (kinetic energy 82% K and 11% Sb), 0.42 from that at 190 cm⁻¹ (75% S, 13% K and 12% Sb) and 0.41 from that at 81 cm⁻¹ (76% K and 16% Sb). The polar vibrations' mean frequency, weighted by what each adds and taken over inverse squares, is 88 cm⁻¹. That leaves out those under 56 cm⁻¹, which together add only 0.09.", "Optical vibrations at Γ, without the longitudinal shift, run from 13 to 394 cm⁻¹, and number 45. The lowest one's kinetic energy is 72% K and 21% S, and the highest one's 73% S and 27% Sb. With the field that a long polar wave brings, the highest frequency in any direction is 404 cm⁻¹.", "The lowest frequency is too near zero to tell whether the crystal would distort, since for such a vibration a real one under 20 cm⁻¹ can't be told from an imaginary one."], "on_the_method": {"caveats": ["The lowest frequency is too near zero to tell whether the crystal would distort, since for such a vibration a real one under 20 cm⁻¹ can't be told from an imaginary one."]}}, "run_times": {"this_calculation": ["Our DFT code, HSEsol DFPT Γ-point phonons with their ground state (16 atoms, 3×3×3 k-mesh): 35 min on 32 vCPUs (Intel Xeon).", "Our DFT code, r²SCAN DFPT Γ-point phonons with their ground state, 2 runs (16 atoms): 40 s (3×3×3 k-mesh) and 43 s (32 k-points) on 16 vCPUs (Intel Xeon).", "Our DFT code, HSEsol single point (16 atoms, 16 k-points): 91 s on 16 vCPUs (Intel Xeon).", "Our DFT code, HSEsol DFPT permittivity and Born charges with their ground state (16 atoms, 16 k-points): 18 min on 32 vCPUs (Intel Xeon).", "Our DFT code, r²SCAN DFPT permittivity and Born charges with their ground state (16 atoms, 16 k-points): 55 s on 16 vCPUs (AMD EPYC).", "Our DFT code, r²SCAN DFPT permittivity and Born charges with their ground state (16 atoms, 32 k-points, further k-points of its own for the field's response): 29 s on 16 vCPUs (Intel Xeon).", "Together these used 30 vCPU-hours."]}}